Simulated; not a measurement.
{"formula": "SmCdB5O10", "space_group": "P2_1/c", "property": "band gap", "method": {"name": "HSE06, without phonons or spin–orbit coupling", "program": "our DFT code"}, "notes": ["Real 4f levels can lie within the gap, and absorb light below it.", "Coordinates of k are in the reciprocal axes of the conventional cell.", "The remaining notes are on the crystal's structure and ground state.", "Sm is calculated as trivalent, with its 4f electrons held in the core, so their moment and levels are left out. Its PAW file is pslibrary's, regenerated with an added f projector that was set by agreement with VASP.", "Sm's empty 4f level may really lie below the conduction band, and narrow the gap."], "values": {"band_gap_eV": 6.56, "gap_type": "indirect", "valence_top_at": "zone-boundary point k = (0.5, 0.5, 0)", "conduction_bottom_at": "Γ", "least_direct_gap_eV": 6.61, "least_direct_gap_at": "Γ"}, "structure": {"cell": {"a": 8.578, "b": 7.889, "c": 12.588, "beta": 130.53}, "sites": [["Sm", "4e", 0.0479, 0.1792, 0.2375], ["Cd", "4e", 0.4705, 0.5955, 0.8711], ["B", "4e", 0.077, 0.676, 0.5961], ["B", "4e", 0.1471, 0.6054, 0.9901], ["B", "4e", 0.2789, 0.0309, 0.0578], ["B", "4e", 0.3321, 0.5739, 0.2485], ["B", "4e", 0.4699, 0.1763, 0.9049], ["O", "4e", 0.0225, 0.733, 0.9747], ["O", "4e", 0.1041, 0.1155, 0.9256], ["O", "4e", 0.1257, 0.5611, 0.8776], ["O", "4e", 0.1855, 0.7058, 0.2192], ["O", "4e", 0.2164, 0.5317, 0.6372], ["O", "4e", 0.2904, 0.5327, 0.1178], ["O", "4e", 0.306, 0.0822, 0.7977], ["O", "4e", 0.333, 0.6183, 0.5128], ["O", "4e", 0.4139, 0.1683, 0.4191], ["O", "4e", 0.4585, 0.1387, 0.1484]], "relaxed_in": "r²SCAN", "starting_structure": "a measured one from the Crystallography Open Database"}, "ground_state": {"method": "r²SCAN", "program": "our DFT code", "energy_above_hull_meV_per_atom": 0, "band_gap_eV": 5.36, "magnetic_order_without_4f_moments": "none"}, "notes_on_the_results": {"on_the_method": {"known_error": "In our tests on 19 crystals other than halides to which it gave over 6 eV, HSE06 missed the measured gap, mostly an edge of absorption, by 0.65 eV on average, and was usually too narrow."}}, "run_times": {"this_property": ["Our DFT code, HSE06 single point with band energies (68 atoms, 8 k-points, bands at 5 k-points): 9.4 min on 16 vCPUs (AMD EPYC)."]}}